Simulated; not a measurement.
{"formula": "SbAs3Se6", "space_group": "P2_1/m", "property": "point defect", "of": {"defect": "Se on As's site", "site": ["As", "2e", 0.3645, 0.25, 0.947]}, "method": {"name": "r²SCAN+rVV10 supercell at one k-point, searched from several starting structures in PBEsol, corrected for its size, and set against HSE06's band edges", "program": "VASP 6.6.1, with our DFT code for the band edges and the permittivity, and pydefect 0.10.1 for the correction", "known_error": "This sort of defect wasn't checked systematically, but donors' levels deeper than 0.1 eV were 0.4 eV from measured ones on average, and anion vacancies' 0.6 eV; formation energies were 0.5 eV off for Schottky and Frenkel pairs, nearly all in halides, and a like calculation of neutral oxygen vacancies was 0.8 eV off."}, "notes": ["Only the nearest neighbours are listed, so longer bonds may be left out.", "The remaining notes are on the crystal's structure and ground state.", "Without spin–orbit coupling, a narrow gap in r²SCAN+rVV10 of a compound of Sb, Te, Hg or Tl can be too wide as well as too narrow."], "values": {"host_band_gap_eV": 0.94, "stable_charges": [1, -1], "further_charges_may_be_stable": true, "transition_levels": [{"charges": "+1/-1", "above_valence_band_eV": 0.74, "below_conduction_band_eV": 0.21}], "formation_energy_with_fermi_level_at_valence_band_top_eV": {"+1": 0.33, "0": 1.08, "-1": 1.8}, "formation_energy_with_fermi_level_in_mid_gap_eV": 0.8, "growth_for_these_energies": {"favours_the_defect": "most", "chemical_potentials_from_elements_at_0_K_eV": {"Se": -0.01, "As": -0.33}, "in_equilibrium_with": ["the phases into which the crystal would decompose, in its place", "solid As₂Se₃ from the Materials Project", "solid SbSe₂ (structure by analogy)"]}, "opposite_growth": {"chemical_potentials_from_elements_at_0_K_eV": {"Se": -0.23, "As": 0.0}, "in_equilibrium_with": ["the phases into which the crystal would decompose, in its place", "elemental As", "solid Sb₂Se₃ from the Materials Project"], "adds_to_formation_energy_eV": 0.55}, "capture_of_a_carrier": {"charge_before": -1, "captures": "hole", "zero_phonon_line_eV": 0.73, "relaxation_energy_eV": 0.73, "mean_phonon_energy_meV": null, "huang_rhys_factor": null, "classical_barrier_to_nonradiative_capture_eV": null, "emission_peak_if_radiative_eV": null, "emission_width_at_300_K_eV": null}}, "structure": {"cell": {"a": 11.642, "b": 3.809, "c": 12.126, "beta": 107.32}, "sites": [["Sb", "2e", 0.1679, 0.25, 0.4781], ["As", "2e", 0.3645, 0.25, 0.947], ["As", "2e", 0.5882, 0.25, 0.6299], ["As", "2e", 0.9143, 0.25, 0.1488], ["Se", "2e", 0.14, 0.25, 0.9928], ["Se", "2e", 0.2532, 0.25, 0.2959], ["Se", "2e", 0.5602, 0.25, 0.8944], ["Se", "2e", 0.6041, 0.25, 0.437], ["Se", "2e", 0.7385, 0.25, 0.2149], ["Se", "2e", 0.984, 0.25, 0.6312]], "relaxed_in": "r²SCAN+rVV10", "starting_structure": "a calculated one from the Alexandria database"}, "ground_state": {"method": "r²SCAN+rVV10", "program": "our DFT code", "energy_above_hull_meV_per_atom": 27, "magnetic_order": "none"}, "notes_on_the_results": {"notes": ["Charges from +1 to −1 were calculated, in a supercell of 60 atoms whose images lie 11.4 Å apart. There, at one mean-value k-point, away from Γ, VASP relaxed twelve defect structures with PBEsol, and then, with r²SCAN+rVV10, the best at each charge that the defect held. A relaxation stops, often at its first step in the second functional, once it is predicted to gain under 4 meV more in the first or 8 meV in the second, and that gain is counted. One that runs out of steps may have up to 50 meV left. The size correction (after Kumagai and Oba) uses a static permittivity of 16 to 118 by axis. Of three sites it is on the one that is lowest at a charge of +1, by 0.09 and 0.11 eV in PBEsol. Its other charges were started only there, and on another site its levels may differ.", "Aligned by the mean electrostatic potential, HSE06's valence-band top lies 0.15 eV below r²SCAN+rVV10's, and its conduction-band bottom 0.18 eV above r²SCAN+rVV10's, whose gap is 0.62 eV with the supercell's settings. These values leave out spin–orbit coupling, which narrows the ground state's gap by 0.02 eV. Unless it is said below, a deep level stays put while those edges move, so its depth changes by that edge's shift.", "The level (+1/−1) takes more than one electron at once, but there the charge 0 lies 0.01 eV higher, so near that a negative U isn't shown.", "At a charge of +1, it has 6 Se at 2.51 to 2.81 Å, where As had 6 Se at 2.54 to 2.83 Å. At a charge of −1, it has 3 Se at 2.52 to 2.56 Å, where As had 6 Se at 2.54 to 2.83 Å (of which 3 Se are now 3.63 to 3.80 Å away), and lies 1.5 Å off the site.", "These energies put the crystal 27 meV per atom above its competing phases of other formulas, which is within the functional's error, so it is taken as level with them, which narrows the chemical potentials' range or fixes them.", "At a charge of −1 the defect can capture a hole from the valence-band top, which frees 0.73 eV. The atoms then rearrange, by 16.3 amu^½ Å in mass-weighted distance, and give 0.73 eV to phonons, so the emission peaks at 0.00 eV. Of that relaxation, 0.07 eV is the correction for the cell's size, mostly for the ions' polarisation beyond it. The motion and its forces are only those within the cell. An atom moves by 1.5 Å or more, so that distance is too long if a like site lies nearer. By the forces that set off that motion, the phonons' mean energy is 6 meV, and so the Huang–Rhys factor is 123. That makes the band 0.15 eV wide at half its height in the cold, and 0.46 eV at 300 K. The two states' parabolas cross 0.00 eV up, which is the classical barrier to capture without light. Any error in HSE06's gap passes into these energies. This capture is at the level (0/−1), 0.73 eV above the valence-band top and 0.22 eV below the conduction-band bottom. That isn't among the levels above, since the state at a charge of 0 misses being stable by 0.01 eV where it comes nearest. In that state, with one unpaired electron and 57% of the atoms' spin on two Se, it has 6 Se at 2.49 to 3.02 Å, where As had 6 Se at 2.54 to 2.83 Å. One pair of parabolas doesn't describe so long a move, so the phonons' energy, the Huang–Rhys factor and the barrier can't be trusted. By these energies so much of what the capture frees goes to phonons that it would hardly give light, so its peak and width are only for information. In our tests in GaN, this method's emission peaks were 0.15 to 0.9 eV too low."]}, "run_times": {"this_property": ["Our DFT code, r²SCAN single point (20 atoms, 18 k-points): 13 s on 4 vCPUs (AMD EPYC).", "Our DFT code, r²SCAN single point (20 atoms, 72 k-points): 13 s on 16 vCPUs (AMD EPYC).", "Our DFT code, r²SCAN single point with band energies, 3 runs (20 atoms, 48 k-points): from 11 s (bands at 24 k-points) to 31 s (bands at 92 k-points) on 16 vCPUs (AMD EPYC), summing to 55 s.", "Our DFT code, r²SCAN single point with band energies (20 atoms, 42 k-points, bands at 4 k-points): 30 s on 4 vCPUs (AMD EPYC).", "Our DFT code, HSE06 single point with band energies (20 atoms, 36 k-points, bands at 5 k-points): 81 min on 32 vCPUs (AMD EPYC).", "Our DFT code, r²SCAN DFPT Γ-point phonons, permittivity and Born charges with their ground state (20 atoms, 72 k-points, further k-points of its own for the field's response): 9.3 min on 16 vCPUs (AMD EPYC).", "Our DFT code, r²SCAN DFPT Γ-point phonons with their ground state (20 atoms, 320 k-points): 11 min on 16 vCPUs (AMD EPYC).", "pydefect, finite-size charge corrections, 12 runs: 2 to 4 s each on 4 vCPUs, summing to 35 s.", "Its runs, timed or not, include those on the perfect crystal, and any on an element, but not those behind its hull of competing phases."]}}